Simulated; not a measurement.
{"formula": "Ag7SnSe6", "space_group": "R3", "property": "electric field gradients and quadrupole couplings", "method": {"name": "r²SCAN", "program": "dft", "known_error": "In our tests on 74 crystals, 83 quadrupole couplings of various elements lay typically 10% from the measured ones, and within 25% four times in five, though small ones can be far off."}, "notes": ["The gradients are for atoms at rest. Vzz is the tensor's principal value of largest size. A site's number counts its element's sites in the structure's order.", "Spin–orbit coupling is left out, which can move the gradients at and beside Sn. In our tests it moved some heavy elements' by next to nothing, and Bi's in Bi₂Se₃ by over half."], "caution": "Some of these results are doubtful; see the notes after them.", "values": {"sites": {"Ag1": {"Vzz_1e21_V_per_m2": -0.45, "asymmetry": 0.0, "Vzz_axis": "along c"}, "Ag2": {"Vzz_1e21_V_per_m2": 3.99, "asymmetry": 0.11, "Vzz_axis": "towards a neighbouring Se"}, "Ag3": {"Vzz_1e21_V_per_m2": -4.05, "asymmetry": 0.84, "Vzz_axis": "at 13° to its shortest bond (to Se)"}, "Sn": {"Vzz_1e21_V_per_m2": -0.66, "asymmetry": 0.0}, "Se1": {"Vzz_1e21_V_per_m2": -15.8, "asymmetry": 0.74}, "Se2": {"Vzz_1e21_V_per_m2": -12.0, "asymmetry": 0.9}}}, "structure": {"cell": {"a": 7.32, "c": 20.405}, "sites": [["Ag", "3a", 0, 0, 0], ["Ag", "9b", -0.0038, 0.7629, 0.458], ["Ag", "9b", 0.0033, 0.2395, 0.8845], ["Sn", "3a", 0, 0, 0.6689], ["Se", "9b", 0.0626, 0.7291, 0.258], ["Se", "9b", 0.0642, 0.3312, 0.7463]], "relaxed_in": "r²SCAN", "starting_structure": "a calculated one from the Alexandria database"}, "ground_state": {"method": "r²SCAN", "program": "dft", "energy_above_hull_meV_per_atom": 80, "magnetic_order": "none"}, "notes_on_the_results": {"notes": ["By Löwdin's projections, Ag1's d orbitals hold 9.88 electrons, and dxy + dx²−y² − (dxz + dyz)/2 − dz² is +0.01, with z along the axis of Vzz; Ag2's d orbitals hold 9.87 electrons, and dxy + dx²−y² − (dxz + dyz)/2 − dz² is 0.00, with z along the axis of Vzz; Ag3's d orbitals hold 9.85 electrons, and dxy + dx²−y² − (dxz + dyz)/2 − dz² is +0.05, with z along the axis of Vzz. These counts move charge from anions to cations, so they compare only between sites with like neighbours, and to about 0.03 electron. A positive imbalance makes Vzz more positive, but uneven p orbitals, which aren't counted, often outweigh it.", "At Sn, Se1 and Se2, a coarser mesh of k-points may change the gradient by up to a quarter, or by 0.04 × 10²¹ V/m² where it is small.", "Where the asymmetry is near 1, Vzz's sign and axis say little.", "The remaining notes are on the crystal's structure and ground state.", "The crystal's relaxation moved far from the starting structure."]}, "run_times": {"this_property": ["r²SCAN single point with electric field gradients, 2 runs (14 atoms): 25 s (324 k-points) and 54 s (9×9×9 k-mesh) on 16 vCPUs (Intel Xeon).", "r²SCAN single point (14 atoms, 324 k-points): 45 s on 16 vCPUs (Intel Xeon).", "Together these used 33 vCPU-minutes."]}}